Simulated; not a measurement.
{"material": "YGe on InGaAs₂(110)", "family": "metallic compounds on III–V and II–VI semiconductors", "design": {"semiconductor": "InGaAs2", "face": "(110)", "contact": "YGe"}, "name": "YGe on InGaAs₂(110)", "semiconductor": "InGaAs2", "semiconductor_face": "(110)", "contact": "YGe", "contact_structure": "CrB type", "contact_space_group": "Cmcm", "spin": "none, so any magnetic order is left out", "terminating_element": null, "segregated_element": null, "method": "Periodic cells of alternating semiconductor and contact, each with two interfaces and its own orientation of the contact, which takes the strain. The learned potential PET-MAD chose each cell's endings and arrangement. Our DFT code then relaxed all but the semiconductor's middle in r²SCAN (PAW, 480 eV). A barrier joins r²SCAN's Fermi level to the bulk's HSE06 band edges through the electrostatic potential in that middle, with spin–orbit coupling in the valence edge. It and the interface energy are means of the cell's two interfaces. The interface energy is against the bulk semiconductor and the strained contact, whose strain energy is the learned potential's, at the chemical potentials given, which are in the middle of any range that is left free, and against the pure element for any added atoms. That with no reservoir has each cell at the potentials that favour it least, of those that the two crystals allow with the difference between the two mixed elements held as given. A relaxation has settled once its forces are under 0.12 eV/Å and the next step promises under 0.03 eV, or once they are under 0.35 eV/Å and two steps have gained under 0.03 eV.", "check_against_measurements": {"summary": "This method failed its comparison with measurements on such contacts. Against 47 published barriers of cleanly laid contacts on III–V crystals, nearly all pure metals and two on an antimony-covered face, it was 0.30 eV off (root mean square), and 0.19 eV too low on average. The difference between two contacts on one crystal was 0.22 eV off, which is worse than the 0.17 eV of predicting none, though the difference between two semiconductors under one metal did beat that. These compounds, the ordered alloys and interface energies are unchecked. So these values are this method's, and aren't known to be a real contact's.", "properties": {}}, "notes": ["arsenic's chemical potential is against its layers as r²SCAN relaxed them, which lie much further apart than in grey arsenic", "every interface is clean and at 0 K; the search lets the outer 3 to 4 Å of each crystal mix, which for a reactive metal can take up most or all of the contact, as that may be only 11 Å thick", "the search is short and can miss the lowest arrangement, and the barriers have no image lowering or band bending", "the k-mesh is shifted to leave out the zone's centre, so states at a band's very edge aren't sampled; a negative barrier means that the Fermi level lies in the band, and its size is rough", "VASP supplied the band edges' small steps from the k-mesh to the true extrema, and the spin–orbit shift", "the two mixed elements' chemical potentials differ as the energies of formation of InAs and GaAs do, or as nearly as the contact allows", "InGaAs₂ is an ordered crystal, which stands for the alloy with equal parts"], "caution": "Some of these results are doubtful; see the notes after them.", "electron_barrier_eV": -0.23, "hole_barrier_eV": 0.75, "hse06_band_gap_eV": 0.52, "interface_energy_J_per_m2": -0.36, "interface_energy_with_no_reservoir_J_per_m2": 0.6, "values_are": "means over the cells", "cells_without_a_result": 0, "barrier_standard_error_eV": 0.11, "barrier_standard_error_is": "from the difference between a cell's two interfaces", "chemical_potentials_against_the_elements_eV": {"In": -0.36, "Ga": -0.49, "As": -0.36, "Y": -1.0, "Ge": -1.0}, "cells": [{"contact_face": "(110)", "contact_strains_percent": [5.0, 2.5], "area_angstrom2": 49.2, "formula": "As27Ga12Ge12In11Y17", "electron_barrier_eV": -0.25, "hole_barrier_eV": 0.77, "interface_energy_J_per_m2": -0.62, "rough_electron_barriers_at_the_semiconductors_upper_and_lower_faces_from_the_field_in_its_middle_eV": [-0.53, 0.04], "k_mesh": [4, 4, 1], "largest_force_eV_per_angstrom": 0.077, "relaxation_settled": true, "thickest_mixed_layer_angstrom": 2.5, "contact_atoms": 29, "contact_atoms_over_3.6_angstrom_from_the_semiconductors": 20, "structure_from_the_learned_potential": {"lattice_angstrom": [[4.154, 5.92, 0.0], [-4.154, 5.92, 0.0], [-0.016, 0.109, 40.366]], "species": ["Ge", "Ge", "Ge", "Ge", "Y", "Y", "Y", "Y", "As", "As", "As", "As", "Ga", "Ga", "In", "In", "As", "As", "Ga", "Ga", "As", "As", "As", "In", "As", "In", "Ga", "As", "Ga", "As", "As", "In", "As", "In", "Ga", "As", "Ga", "As", "As", "In", "As", "In", "Ga", "As", "Ga", "As", "As", "As", "In", "In", "Ga", "Ga", "As", "As", "Y", "As", "As", "In", "As", "Y", "Y", "Y", "Y", "Ge", "Ge", "Ge", "Ge", "Y", "Y", "Y", "Y", "Ge", "Ge", "Ge", "Ge", "Y", "Y", "Y", "Y"], "cartesian_positions_angstrom": [[-0.001, 3.25, -16.929], [0.001, 9.17, -16.929], [2.077, 7.496, -16.091], [-2.077, 7.495, -16.09], [2.078, 4.63, -15.22], [-2.076, 4.63, -15.219], [-0.002, 7.645, -13.819], [-0.003, 1.725, -13.819], [-0.0, 10.535, -13.371], [0.001, 4.615, -13.371], [-2.071, 7.327, -11.621], [2.083, 7.327, -11.621], [0.008, 5.825, -11.258], [0.007, 11.745, -11.258], [2.081, 8.841, -9.467], [-2.074, 8.841, -9.467], [0.004, 4.511, -9.242], [0.004, 10.432, -9.242], [0.002, 5.948, -7.226], [0.002, 11.868, -7.226], [2.08, 7.306, -7.311], [-2.074, 7.306, -7.311], [0.0, 10.478, -5.193], [-2.077, 8.88, -5.193], [0.0, 4.557, -5.193], [-2.077, 2.96, -5.193], [-4.154, 5.92, -3.116], [-2.077, 7.283, -3.116], [0.0, 5.92, -3.116], [2.077, 7.283, -3.116], [0.0, 10.478, -1.038], [-2.077, 8.88, -1.038], [0.0, 4.557, -1.038], [-2.077, 2.96, -1.038], [-4.154, 5.92, 1.038], [-2.077, 7.283, 1.038], [0.0, 5.92, 1.038], [2.077, 7.283, 1.038], [0.0, 10.478, 3.116], [-2.077, 8.88, 3.116], [0.0, 4.557, 3.116], [-2.077, 2.96, 3.116], [-4.154, 5.92, 5.193], [-2.077, 7.283, 5.193], [0.0, 5.92, 5.193], [2.077, 7.283, 5.193], [-0.001, 10.505, 7.331], [-0.005, 4.588, 7.331], [-2.082, 8.918, 7.146], [2.074, 8.862, 7.328], [-0.085, 6.073, 9.355], [0.074, 11.991, 9.358], [-2.084, 7.392, 9.259], [2.072, 7.395, 9.573], [2.072, 3.934, 10.441], [0.156, 10.938, 11.641], [-0.171, 5.022, 11.636], [2.079, 8.848, 11.909], [-2.097, 8.726, 12.967], [-2.088, 6.064, 13.457], [2.065, 5.812, 13.499], [0.069, 9.009, 14.66], [-0.095, 3.089, 14.671], [0.026, 6.155, 15.661], [4.103, 6.151, 15.662], [-2.095, 4.459, 16.348], [2.063, 4.388, 16.392], [2.063, 7.5, 17.442], [-2.092, 7.491, 17.424], [-0.014, 4.663, 18.519], [-0.014, 10.584, 18.52], [-0.012, 1.821, 19.575], [-0.02, 7.741, 19.575], [-2.093, 5.98, 20.272], [2.061, 5.98, 20.276], [-2.092, 3.135, 21.325], [2.062, 3.136, 21.33], [-0.016, 6.242, 22.424], [-0.013, 0.322, 22.424]]}, "structure_relaxed_in_r2scan": {"lattice_angstrom": [[4.154, 5.92, 0.0], [-4.154, 5.92, 0.0], [-0.016, 0.157, 40.309]], "species": ["Ge", "Ge", "Ge", "Ge", "Y", "Y", "Y", "Y", "As", "As", "As", "As", "Ga", "Ga", "In", "In", "As", "As", "Ga", "Ga", "As", "As", "As", "In", "As", "In", "Ga", "As", "Ga", "As", "As", "In", "As", "In", "Ga", "As", "Ga", "As", "As", "In", "As", "In", "Ga", "As", "Ga", "As", "As", "As", "In", "In", "Ga", "Ga", "As", "As", "Y", "As", "As", "In", "As", "Y", "Y", "Y", "Y", "Ge", "Ge", "Ge", "Ge", "Y", "Y", "Y", "Y", "Ge", "Ge", "Ge", "Ge", "Y", "Y", "Y", "Y"], "cartesian_positions_angstrom": [[0.001, 3.242, -16.884], [0.003, 9.162, -16.884], [2.08, 7.504, -16.092], [-2.074, 7.5, -16.093], [2.08, 4.629, -15.235], [-2.074, 4.63, -15.235], [0.004, 7.671, -13.842], [0.003, 1.751, -13.842], [0.003, 10.54, -13.348], [0.004, 4.62, -13.348], [-2.075, 7.311, -11.595], [2.08, 7.311, -11.595], [0.002, 5.836, -11.251], [0.002, 11.756, -11.251], [2.08, 8.848, -9.474], [-2.074, 8.848, -9.475], [0.003, 4.52, -9.23], [0.003, 10.44, -9.23], [0.002, 5.947, -7.232], [0.002, 11.867, -7.232], [2.079, 7.311, -7.305], [-2.075, 7.311, -7.305], [0.0, 10.478, -5.193], [-2.077, 8.88, -5.193], [0.0, 4.557, -5.193], [-2.077, 2.96, -5.193], [-4.154, 5.92, -3.116], [-2.077, 7.283, -3.116], [0.0, 5.92, -3.116], [2.077, 7.283, -3.116], [0.0, 10.478, -1.038], [-2.077, 8.88, -1.038], [0.0, 4.557, -1.038], [-2.077, 2.96, -1.038], [-4.154, 5.92, 1.038], [-2.077, 7.283, 1.038], [0.0, 5.92, 1.038], [2.077, 7.283, 1.038], [0.0, 10.478, 3.116], [-2.077, 8.88, 3.116], [0.0, 4.557, 3.116], [-2.077, 2.96, 3.116], [-4.154, 5.92, 5.193], [-2.077, 7.283, 5.193], [0.0, 5.92, 5.193], [2.077, 7.283, 5.193], [0.006, 10.521, 7.299], [-0.012, 4.601, 7.3], [-2.08, 8.932, 7.145], [2.074, 8.864, 7.343], [-0.085, 6.082, 9.346], [0.073, 11.999, 9.346], [-2.083, 7.402, 9.244], [2.072, 7.394, 9.55], [2.066, 3.92, 10.478], [0.166, 10.962, 11.61], [-0.185, 5.048, 11.612], [2.069, 8.873, 11.902], [-2.088, 8.676, 12.958], [-2.089, 6.018, 13.529], [2.066, 5.731, 13.539], [0.05, 8.963, 14.712], [-0.074, 3.044, 14.711], [0.02, 6.119, 15.657], [4.109, 6.119, 15.658], [-2.088, 4.454, 16.328], [2.065, 4.341, 16.431], [2.065, 7.448, 17.434], [-2.09, 7.448, 17.411], [-0.009, 4.665, 18.526], [-0.017, 10.584, 18.526], [-0.011, 1.797, 19.56], [-0.016, 7.718, 19.56], [-2.09, 5.981, 20.259], [2.064, 5.989, 20.264], [-2.09, 3.115, 21.299], [2.064, 3.111, 21.302], [-0.013, 6.262, 22.402], [-0.013, 0.342, 22.402]]}}, {"contact_face": "(110)", "contact_strains_percent": [5.8, 1.8], "area_angstrom2": 73.8, "formula": "As34Ga16Ge18In15Y26", "electron_barrier_eV": -0.11, "hole_barrier_eV": 0.63, "interface_energy_J_per_m2": -0.27, "depth_of_the_deepest_atom_whose_bonding_differs_from_the_bulks_angstrom": 4.1, "k_mesh": [4, 4, 1], "largest_force_eV_per_angstrom": 0.061, "relaxation_settled": true, "thickest_mixed_layer_angstrom": 2.8, "contact_atoms": 44, "contact_atoms_over_3.6_angstrom_from_the_semiconductors": 29, "structure_from_the_learned_potential": {"lattice_angstrom": [[4.154, 5.92, 0.0], [-8.308, 5.92, 0.0], [-4.256, 0.715, 36.748]], "species": ["Ge", "Ge", "Ge", "Ge", "Ge", "Ge", "Y", "Y", "Y", "Y", "Y", "Y", "As", "As", "As", "In", "As", "Y", "As", "Ga", "In", "Y", "In", "Ga", "Ga", "As", "Ga", "As", "As", "As", "In", "As", "In", "As", "In", "Ga", "As", "Ga", "As", "Ga", "As", "As", "In", "As", "In", "As", "In", "Ga", "As", "Ga", "As", "Ga", "As", "As", "In", "As", "In", "As", "In", "Ga", "As", "Ga", "As", "Ga", "As", "As", "As", "As", "In", "In", "In", "Ga", "Ga", "As", "As", "Ga", "As", "As", "As", "Y", "Y", "Y", "Y", "Y", "Y", "Ge", "Ge", "Ge", "Ge", "Ge", "Ge", "Y", "Y", "Y", "Y", "Y", "Y", "Ge", "Ge", "Ge", "Ge", "Ge", "Ge", "Y", "Y", "Y", "Y", "Y", "Y"], "cartesian_positions_angstrom": [[-2.998, 7.401, -15.435], [2.531, 9.533, -15.466], [3.93, 5.505, -15.55], [0.231, 10.907, -14.593], [1.613, 6.855, -14.712], [-5.274, 8.67, -14.612], [-2.471, 9.839, -13.826], [4.45, 7.891, -13.884], [-1.001, 5.956, -13.59], [1.021, 8.946, -12.52], [-4.463, 6.929, -12.165], [2.409, 4.826, -12.613], [-3.263, 11.83, -12.0], [-1.764, 8.037, -11.74], [-0.457, 3.77, -11.841], [-1.862, 10.452, -10.346], [1.379, 6.686, -10.902], [3.901, 7.493, -9.944], [-3.496, 4.993, -9.869], [-5.817, 8.435, -9.718], [0.65, 4.594, -9.421], [-0.17, 8.16, -9.149], [-3.717, 9.441, -8.605], [-4.193, 11.79, -7.251], [-4.162, 5.838, -7.431], [2.12, 7.453, -7.395], [0.028, 5.893, -7.181], [-2.173, 7.348, -7.306], [-6.262, 7.295, -7.46], [-4.154, 4.557, -5.193], [-2.077, 8.88, -5.193], [-4.154, 10.478, -5.193], [-6.231, 8.88, -5.193], [0.0, 4.557, -5.193], [-2.077, 2.96, -5.193], [-4.154, 5.92, -3.116], [-2.077, 7.283, -3.116], [-8.308, 5.92, -3.116], [-6.231, 7.283, -3.116], [0.0, 5.92, -3.116], [2.077, 7.283, -3.116], [-4.154, 4.557, -1.038], [-2.077, 8.88, -1.038], [-4.154, 10.478, -1.038], [-6.231, 8.88, -1.038], [0.0, 4.557, -1.038], [-2.077, 2.96, -1.038], [-4.154, 5.92, 1.038], [-2.077, 7.283, 1.038], [-8.308, 5.92, 1.038], [-6.231, 7.283, 1.038], [0.0, 5.92, 1.038], [2.077, 7.283, 1.038], [-4.154, 4.557, 3.116], [-2.077, 8.88, 3.116], [-4.154, 10.478, 3.116], [-6.231, 8.88, 3.116], [0.0, 4.557, 3.116], [-2.077, 2.96, 3.116], [-4.154, 5.92, 5.193], [-2.077, 7.283, 5.193], [-8.308, 5.92, 5.193], [-6.231, 7.283, 5.193], [0.0, 5.92, 5.193], [2.077, 7.283, 5.193], [-4.02, 10.4, 7.101], [-0.024, 4.51, 7.162], [-4.163, 4.594, 7.409], [-6.174, 8.91, 7.294], [-2.126, 2.93, 7.3], [-1.932, 8.74, 7.415], [-8.073, 6.092, 8.916], [0.092, 5.898, 9.156], [2.237, 7.171, 9.406], [-6.174, 7.531, 9.581], [-5.09, 5.107, 9.746], [-1.292, 7.757, 10.015], [-3.369, 10.197, 10.444], [-0.13, 4.116, 10.817], [-3.947, 7.366, 11.316], [-2.783, 3.232, 11.335], [2.496, 5.088, 11.431], [0.783, 2.042, 12.38], [-0.643, 6.236, 12.557], [-1.797, 10.09, 12.636], [2.268, 7.206, 13.468], [-3.21, 5.354, 13.501], [-4.76, 9.12, 13.574], [-5.576, 6.604, 14.176], [-0.014, 8.49, 14.277], [1.29, 4.476, 14.286], [-1.35, 3.635, 15.258], [-2.709, 7.633, 15.297], [-4.121, 11.538, 15.258], [-6.061, 8.591, 16.402], [0.882, 6.608, 16.368], [-4.661, 4.693, 16.341], [-0.43, 1.745, 17.411], [-1.794, 5.688, 17.437], [-3.186, 9.684, 17.423], [2.815, 5.064, 18.128], [-2.737, 3.139, 18.117], [-4.119, 7.059, 18.124], [0.139, 4.114, 19.199], [-1.267, 8.137, 19.169], [-6.796, 6.138, 19.168], [-4.57, 9.124, 20.301], [2.344, 7.126, 20.248], [-3.185, 5.193, 20.29]]}, "structure_relaxed_in_r2scan": {"lattice_angstrom": [[4.154, 5.92, 0.0], [-8.308, 5.92, 0.0], [-4.231, 0.748, 36.738]], "species": ["Ge", "Ge", "Ge", "Ge", "Ge", "Ge", "Y", "Y", "Y", "Y", "Y", "Y", "As", "As", "As", "In", "As", "Y", "As", "Ga", "In", "Y", "In", "Ga", "Ga", "As", "Ga", "As", "As", "As", "In", "As", "In", "As", "In", "Ga", "As", "Ga", "As", "Ga", "As", "As", "In", "As", "In", "As", "In", "Ga", "As", "Ga", "As", "Ga", "As", "As", "In", "As", "In", "As", "In", "Ga", "As", "Ga", "As", "Ga", "As", "As", "As", "As", "In", "In", "In", "Ga", "Ga", "As", "As", "Ga", "As", "As", "As", "Y", "Y", "Y", "Y", "Y", "Y", "Ge", "Ge", "Ge", "Ge", "Ge", "Ge", "Y", "Y", "Y", "Y", "Y", "Y", "Ge", "Ge", "Ge", "Ge", "Ge", "Ge", "Y", "Y", "Y", "Y", "Y", "Y"], "cartesian_positions_angstrom": [[-3.019, 7.398, -15.422], [2.536, 9.514, -15.477], [3.926, 5.494, -15.552], [0.228, 10.92, -14.598], [1.602, 6.856, -14.744], [-5.282, 8.7, -14.633], [-2.483, 9.857, -13.833], [4.457, 7.902, -13.903], [-1.026, 5.934, -13.633], [1.07, 8.888, -12.573], [-4.419, 6.943, -12.17], [2.394, 4.899, -12.664], [-3.256, 11.846, -12.008], [-1.725, 8.061, -11.77], [-0.445, 3.769, -11.838], [-1.87, 10.495, -10.35], [1.42, 6.701, -10.876], [3.944, 7.502, -9.939], [-3.518, 5.046, -9.861], [-5.778, 8.38, -9.682], [0.686, 4.594, -9.433], [-0.186, 8.196, -9.173], [-3.684, 9.435, -8.627], [-4.231, 11.752, -7.267], [-4.173, 5.849, -7.43], [2.083, 7.436, -7.396], [0.016, 5.884, -7.203], [-2.182, 7.362, -7.303], [-6.277, 7.278, -7.424], [-4.154, 4.557, -5.193], [-2.077, 8.88, -5.193], [-4.154, 10.478, -5.193], [-6.231, 8.88, -5.193], [0.0, 4.557, -5.193], [-2.077, 2.96, -5.193], [-4.154, 5.92, -3.116], [-2.077, 7.283, -3.116], [-8.308, 5.92, -3.116], [-6.231, 7.283, -3.116], [0.0, 5.92, -3.116], [2.077, 7.283, -3.116], [-4.154, 4.557, -1.038], [-2.077, 8.88, -1.038], [-4.154, 10.478, -1.038], [-6.231, 8.88, -1.038], [0.0, 4.557, -1.038], [-2.077, 2.96, -1.038], [-4.154, 5.92, 1.038], [-2.077, 7.283, 1.038], [-8.308, 5.92, 1.038], [-6.231, 7.283, 1.038], [0.0, 5.92, 1.038], [2.077, 7.283, 1.038], [-4.154, 4.557, 3.116], [-2.077, 8.88, 3.116], [-4.154, 10.478, 3.116], [-6.231, 8.88, 3.116], [0.0, 4.557, 3.116], [-2.077, 2.96, 3.116], [-4.154, 5.92, 5.193], [-2.077, 7.283, 5.193], [-8.308, 5.92, 5.193], [-6.231, 7.283, 5.193], [0.0, 5.92, 5.193], [2.077, 7.283, 5.193], [-4.031, 10.395, 7.086], [-0.009, 4.51, 7.149], [-4.161, 4.596, 7.39], [-6.17, 8.894, 7.315], [-2.114, 2.931, 7.316], [-1.94, 8.737, 7.431], [-8.079, 6.051, 8.93], [0.128, 5.866, 9.161], [2.245, 7.154, 9.393], [-6.2, 7.498, 9.572], [-5.101, 5.072, 9.758], [-1.305, 7.704, 9.983], [-3.38, 10.116, 10.396], [-0.155, 4.111, 10.797], [-3.975, 7.348, 11.33], [-2.804, 3.188, 11.351], [2.512, 5.074, 11.465], [0.81, 2.103, 12.449], [-0.637, 6.207, 12.611], [-1.828, 10.134, 12.644], [2.287, 7.215, 13.474], [-3.195, 5.307, 13.526], [-4.715, 9.124, 13.562], [-5.554, 6.63, 14.198], [-0.036, 8.554, 14.256], [1.288, 4.518, 14.318], [-1.344, 3.641, 15.274], [-2.715, 7.647, 15.306], [-4.136, 11.537, 15.265], [-6.049, 8.635, 16.417], [0.899, 6.656, 16.374], [-4.634, 4.708, 16.367], [-0.401, 1.752, 17.399], [-1.768, 5.707, 17.399], [-3.151, 9.697, 17.396], [2.787, 5.103, 18.149], [-2.751, 3.155, 18.127], [-4.151, 7.087, 18.12], [0.11, 4.138, 19.165], [-1.283, 8.126, 19.136], [-6.801, 6.144, 19.155], [-4.555, 9.166, 20.278], [2.354, 7.152, 20.23], [-3.176, 5.231, 20.255]]}}, {"contact_face": "(010)", "contact_strains_percent": [-0.2, -3.1], "area_angstrom2": 98.4, "formula": "As47Ga22Ge24In24Y34", "electron_barrier_eV": -0.35, "hole_barrier_eV": 0.87, "interface_energy_J_per_m2": -0.18, "rough_electron_barriers_at_the_semiconductors_upper_and_lower_faces_from_the_field_in_its_middle_eV": [-0.55, -0.15], "k_mesh": [4, 2, 1], "largest_force_eV_per_angstrom": 0.103, "relaxation_settled": true, "thickest_mixed_layer_angstrom": 2.8, "contact_atoms": 58, "contact_atoms_over_3.6_angstrom_from_the_semiconductors": 32, "structure_from_the_learned_potential": {"lattice_angstrom": [[8.308, 0.0, 0.0], [0.0, 11.84, 0.0], [0.018, 3.313, 37.984]], "species": ["Ge", "Ge", "Ge", "Ge", "Ge", "Ge", "Y", "Y", "Y", "Y", "Y", "Y", "Ga", "Y", "Y", "Y", "Y", "Y", "As", "Ga", "As", "As", "As", "As", "In", "In", "As", "As", "In", "In", "Ga", "Ga", "Ga", "Ga", "As", "As", "As", "As", "As", "In", "As", "In", "As", "In", "As", "In", "Ga", "As", "Ga", "As", "Ga", "As", "Ga", "As", "As", "In", "As", "In", "As", "In", "As", "In", "Ga", "As", "Ga", "As", "Ga", "As", "Ga", "As", "As", "In", "As", "In", "As", "In", "As", "In", "Ga", "As", "Ga", "As", "Ga", "As", "Ga", "As", "As", "As", "As", "As", "In", "In", "In", "In", "Ga", "Ga", "Ga", "Ga", "As", "As", "As", "As", "Y", "Y", "In", "As", "As", "Y", "In", "As", "Y", "Y", "As", "In", "In", "Y", "Y", "Y", "Y", "Y", "Y", "Ge", "Ge", "Ge", "Ge", "Ge", "Ge", "Ge", "Ge", "Ge", "Ge", "Ge", "Ge", "Y", "Y", "Y", "Y", "Y", "Y", "Y", "Y", "Y", "Y", "Y", "Y", "Ge", "Ge", "Ge", "Ge", "Ge", "Ge"], "cartesian_positions_angstrom": [[3.967, 2.497, -15.402], [8.149, 2.549, -15.143], [8.138, 10.448, -15.024], [3.974, 10.442, -15.039], [8.119, 6.434, -15.035], [3.999, 6.454, -15.03], [1.907, 8.437, -14.533], [6.056, 8.444, -14.527], [1.915, 0.602, -14.539], [1.953, 4.478, -14.543], [6.048, 0.608, -14.535], [6.015, 4.403, -14.465], [3.958, 2.697, -12.732], [8.341, 2.823, -12.082], [8.101, 10.535, -11.989], [3.959, 10.549, -11.957], [8.144, 6.455, -11.957], [3.924, 6.271, -11.945], [1.926, 8.354, -11.719], [5.955, 1.229, -11.781], [5.999, 8.298, -11.716], [2.062, 0.958, -11.668], [8.3, 4.536, -9.669], [4.204, 4.637, -9.51], [6.132, 2.801, -9.589], [2.188, 2.924, -9.436], [0.003, 10.635, -9.202], [4.209, 10.629, -9.173], [2.097, 9.08, -9.092], [6.252, 9.021, -9.095], [0.015, 5.805, -7.36], [4.152, 5.817, -7.324], [8.268, 11.938, -7.17], [4.168, 11.94, -7.155], [2.08, 7.203, -7.298], [6.247, 7.173, -7.29], [6.218, 1.466, -7.301], [2.07, 1.412, -7.294], [0.0, 10.478, -5.193], [6.231, 8.88, -5.193], [0.0, 4.557, -5.193], [6.231, 2.96, -5.193], [4.154, 10.478, -5.193], [2.077, 8.88, -5.193], [4.154, 4.557, -5.193], [2.077, 2.96, -5.193], [0.0, 0.0, -3.116], [6.231, 7.283, -3.116], [0.0, 5.92, -3.116], [6.231, 1.363, -3.116], [4.154, 0.0, -3.116], [2.077, 7.283, -3.116], [4.154, 5.92, -3.116], [2.077, 1.363, -3.116], [0.0, 10.478, -1.038], [6.231, 8.88, -1.038], [0.0, 4.557, -1.038], [6.231, 2.96, -1.038], [4.154, 10.478, -1.038], [2.077, 8.88, -1.038], [4.154, 4.557, -1.038], [2.077, 2.96, -1.038], [0.0, 0.0, 1.038], [6.231, 7.283, 1.038], [0.0, 5.92, 1.038], [6.231, 1.363, 1.038], [4.154, 0.0, 1.038], [2.077, 7.283, 1.038], [4.154, 5.92, 1.038], [2.077, 1.363, 1.038], [0.0, 10.478, 3.116], [6.231, 8.88, 3.116], [0.0, 4.557, 3.116], [6.231, 2.96, 3.116], [4.154, 10.478, 3.116], [2.077, 8.88, 3.116], [4.154, 4.557, 3.116], [2.077, 2.96, 3.116], [0.0, 0.0, 5.193], [6.231, 7.283, 5.193], [0.0, 5.92, 5.193], [6.231, 1.363, 5.193], [4.154, 0.0, 5.193], [2.077, 7.283, 5.193], [4.154, 5.92, 5.193], [2.077, 1.363, 5.193], [8.291, 10.456, 7.19], [4.167, 10.52, 7.292], [4.14, 4.584, 7.363], [0.048, 4.603, 7.371], [2.062, 8.865, 7.179], [6.25, 3.051, 7.199], [2.098, 2.928, 7.313], [6.207, 8.853, 7.279], [8.127, 11.584, 9.356], [4.548, 11.903, 9.423], [8.245, 6.169, 9.34], [4.187, 6.108, 9.36], [2.029, 1.329, 9.472], [6.39, 1.551, 9.407], [2.08, 7.441, 9.455], [6.214, 7.523, 9.535], [2.474, 10.301, 10.057], [0.008, 2.66, 11.034], [8.051, 9.81, 11.468], [8.093, 5.428, 11.872], [4.128, 5.509, 11.917], [5.681, 11.904, 12.202], [2.76, 1.392, 12.222], [3.913, 9.624, 12.327], [2.0, 7.572, 12.428], [6.0, 7.714, 12.443], [0.232, 12.198, 12.721], [5.816, 3.556, 12.877], [2.02, 4.183, 12.974], [8.202, 9.946, 14.761], [8.181, 1.897, 15.02], [8.146, 5.816, 14.922], [4.032, 5.824, 14.973], [3.982, 9.815, 15.057], [3.972, 1.908, 15.124], [1.896, 7.809, 15.458], [6.123, 7.845, 15.458], [6.057, 11.803, 15.602], [6.08, 3.884, 15.744], [1.924, 3.876, 15.772], [1.937, 11.8, 15.862], [1.921, 9.779, 17.458], [6.089, 9.786, 17.389], [1.934, 1.852, 17.6], [6.075, 1.868, 17.492], [1.921, 5.889, 17.39], [6.09, 5.884, 17.407], [8.137, 11.738, 18.062], [4.03, 11.737, 18.111], [8.155, 3.877, 18.044], [4.01, 3.89, 18.043], [8.152, 7.837, 17.979], [4.015, 7.825, 18.001], [1.912, 9.783, 20.464], [6.092, 9.778, 20.459], [1.91, 1.875, 20.498], [6.095, 1.886, 20.478], [1.912, 5.853, 20.38], [6.098, 5.846, 20.407], [8.152, 11.741, 21.089], [4.004, 11.749, 21.082], [8.163, 3.881, 21.057], [3.997, 3.835, 20.99], [8.156, 7.811, 21.066], [4.004, 7.84, 20.98]]}, "structure_relaxed_in_r2scan": {"lattice_angstrom": [[8.308, 0.0, 0.0], [0.0, 11.84, 0.0], [-0.004, 3.337, 37.964]], "species": ["Ge", "Ge", "Ge", "Ge", "Ge", "Ge", "Y", "Y", "Y", "Y", "Y", "Y", "Ga", "Y", "Y", "Y", "Y", "Y", "As", "Ga", "As", "As", "As", "As", "In", "In", "As", "As", "In", "In", "Ga", "Ga", "Ga", "Ga", "As", "As", "As", "As", "As", "In", "As", "In", "As", "In", "As", "In", "Ga", "As", "Ga", "As", "Ga", "As", "Ga", "As", "As", "In", "As", "In", "As", "In", "As", "In", "Ga", "As", "Ga", "As", "Ga", "As", "Ga", "As", "As", "In", "As", "In", "As", "In", "As", "In", "Ga", "As", "Ga", "As", "Ga", "As", "Ga", "As", "As", "As", "As", "As", "In", "In", "In", "In", "Ga", "Ga", "Ga", "Ga", "As", "As", "As", "As", "Y", "Y", "In", "As", "As", "Y", "In", "As", "Y", "Y", "As", "In", "In", "Y", "Y", "Y", "Y", "Y", "Y", "Ge", "Ge", "Ge", "Ge", "Ge", "Ge", "Ge", "Ge", "Ge", "Ge", "Ge", "Ge", "Y", "Y", "Y", "Y", "Y", "Y", "Y", "Y", "Y", "Y", "Y", "Y", "Ge", "Ge", "Ge", "Ge", "Ge", "Ge"], "cartesian_positions_angstrom": [[4.0, 2.5, -15.365], [8.175, 2.54, -15.17], [8.163, 10.433, -14.989], [4.002, 10.445, -15.011], [8.151, 6.435, -15.077], [4.021, 6.452, -15.028], [1.935, 8.422, -14.539], [6.075, 8.426, -14.53], [1.942, 0.603, -14.542], [1.969, 4.473, -14.56], [6.077, 0.599, -14.54], [6.046, 4.408, -14.497], [3.987, 2.779, -12.67], [8.31, 2.824, -12.084], [8.128, 10.534, -11.983], [3.964, 10.522, -11.95], [8.165, 6.435, -11.952], [3.97, 6.24, -11.979], [1.946, 8.338, -11.718], [5.944, 1.206, -11.799], [6.043, 8.316, -11.71], [2.067, 0.982, -11.669], [8.288, 4.535, -9.624], [4.182, 4.632, -9.491], [6.117, 2.808, -9.612], [2.18, 2.912, -9.49], [-0.034, 10.628, -9.172], [4.18, 10.635, -9.157], [2.066, 9.092, -9.114], [6.217, 9.029, -9.104], [0.009, 5.808, -7.37], [4.143, 5.82, -7.335], [8.264, 11.947, -7.173], [4.156, 11.952, -7.158], [2.072, 7.218, -7.295], [6.236, 7.182, -7.276], [6.212, 1.47, -7.302], [2.06, 1.426, -7.302], [0.0, 10.478, -5.193], [6.231, 8.88, -5.193], [0.0, 4.557, -5.193], [6.231, 2.96, -5.193], [4.154, 10.478, -5.193], [2.077, 8.88, -5.193], [4.154, 4.557, -5.193], [2.077, 2.96, -5.193], [0.0, 0.0, -3.116], [6.231, 7.283, -3.116], [0.0, 5.92, -3.116], [6.231, 1.363, -3.116], [4.154, 0.0, -3.116], [2.077, 7.283, -3.116], [4.154, 5.92, -3.116], [2.077, 1.363, -3.116], [0.0, 10.478, -1.038], [6.231, 8.88, -1.038], [0.0, 4.557, -1.038], [6.231, 2.96, -1.038], [4.154, 10.478, -1.038], [2.077, 8.88, -1.038], [4.154, 4.557, -1.038], [2.077, 2.96, -1.038], [0.0, 0.0, 1.038], [6.231, 7.283, 1.038], [0.0, 5.92, 1.038], [6.231, 1.363, 1.038], [4.154, 0.0, 1.038], [2.077, 7.283, 1.038], [4.154, 5.92, 1.038], [2.077, 1.363, 1.038], [0.0, 10.478, 3.116], [6.231, 8.88, 3.116], [0.0, 4.557, 3.116], [6.231, 2.96, 3.116], [4.154, 10.478, 3.116], [2.077, 8.88, 3.116], [4.154, 4.557, 3.116], [2.077, 2.96, 3.116], [0.0, 0.0, 5.193], [6.231, 7.283, 5.193], [0.0, 5.92, 5.193], [6.231, 1.363, 5.193], [4.154, 0.0, 5.193], [2.077, 7.283, 5.193], [4.154, 5.92, 5.193], [2.077, 1.363, 5.193], [8.28, 10.478, 7.192], [4.167, 10.547, 7.274], [4.146, 4.577, 7.336], [0.058, 4.619, 7.344], [2.074, 8.898, 7.186], [6.27, 3.05, 7.224], [2.091, 2.921, 7.335], [6.205, 8.875, 7.284], [8.047, 11.601, 9.39], [4.469, 11.939, 9.384], [8.287, 6.189, 9.343], [4.22, 6.104, 9.351], [1.984, 1.328, 9.486], [6.328, 1.604, 9.454], [2.123, 7.463, 9.418], [6.24, 7.518, 9.502], [2.42, 10.298, 10.184], [-0.026, 2.685, 11.125], [7.996, 9.751, 11.442], [8.15, 5.453, 11.832], [4.175, 5.476, 11.879], [5.686, 11.852, 12.158], [2.747, 1.343, 12.258], [3.958, 9.55, 12.307], [2.001, 7.527, 12.41], [6.018, 7.659, 12.449], [0.215, 12.125, 12.704], [5.801, 3.48, 12.968], [2.086, 4.121, 12.984], [8.182, 9.937, 14.777], [8.161, 1.884, 14.998], [8.162, 5.76, 14.918], [4.015, 5.787, 14.993], [3.972, 9.818, 15.051], [3.97, 1.886, 15.155], [1.881, 7.832, 15.41], [6.119, 7.806, 15.424], [6.058, 11.777, 15.624], [6.067, 3.878, 15.761], [1.92, 3.82, 15.806], [1.919, 11.794, 15.795], [1.914, 9.798, 17.458], [6.089, 9.795, 17.405], [1.926, 1.842, 17.616], [6.072, 1.888, 17.505], [1.916, 5.86, 17.382], [6.088, 5.877, 17.418], [8.132, 11.743, 18.049], [4.019, 11.737, 18.097], [8.152, 3.874, 18.061], [3.999, 3.885, 18.058], [8.153, 7.845, 17.932], [4.004, 7.826, 17.949], [1.92, 9.803, 20.441], [6.077, 9.795, 20.437], [1.91, 1.873, 20.518], [6.089, 1.891, 20.479], [1.915, 5.863, 20.358], [6.09, 5.858, 20.381], [8.146, 11.73, 21.064], [4.002, 11.763, 21.037], [8.163, 3.89, 21.027], [3.996, 3.854, 20.978], [8.155, 7.825, 21.03], [3.993, 7.831, 20.965]]}}], "notes_on_the_results": {"notes": ["in cells 1 and 2 the two interfaces together are rich in the semiconductor's anions, as the search could choose among a face's endings and add atoms; a real contact with fewer to draw on could have another barrier", "at electron barriers under 0.17 eV the Fermi level is inside r²SCAN's own conduction band, whose electrons may hold the barrier up", "in all of its cells the two crystals have mixed, so the interface isn't abrupt: the barrier there is that of the mixed layer found, and not of the contact's own crystal and face, and the interface energy includes the heat of that reaction, as far as this thin cell and short search let it go", "the search could add or remove atoms at the chemical potentials given, as if from a reservoir, and the interface energy includes what that gained; had the two crystals been their only source, with pure elements left over or the alloy's proportions shifted, the same cells would give 0.60 J/m², or less if those elements reacted in turn", "the calculated gap is 0.2 to 0.4 eV narrower than the measured one"]}, "run_times": ["structure search with the learned potential PET-MAD, 4 runs (79 to 151 atoms): 389 to 699 s each on 16 vCPUs (AMD EPYC).", "r²SCAN relaxation in our DFT code, 3 runs (79 to 151 atoms): 46 to 268 s each on 16 vCPUs (AMD EPYC).", "r²SCAN single point in our DFT code (79 atoms): 240 s on 16 vCPUs (AMD EPYC).", "r²SCAN single point in our DFT code (109 atoms): 171 s on 16 vCPUs (AMD EPYC).", "r²SCAN single point in our DFT code (151 atoms): 102 s on 60 vCPUs (AMD EPYC)."]}